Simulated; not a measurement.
{"step": "CH3CH* → CH2CH* + H*", "face": "θ-CuAl₂(101)", "about": "Part of a network of reactions for the thermal atomic layer deposition of CuAl2 on itself. The slab was cut from the crystal at rev-vdW-DF2's lattice (a = 6.044, c = 4.870 Å), and is 6.3 Å thick, with its lowest 42% of atoms held and Al and Cu outermost. In rev-vdW-DF2 its surface energy is 20% above that of the lowest face that was tried, (001), at chemical potentials midway between those of the film's equilibria with its two neighbouring solids. In rev-vdW-DF2's tests of this slab with Cl, CO and an adatom, a finer k-mesh than the energies' moved an energy of adsorption by up to 0.03 eV (2.5%), a wider cell (where the site was the same) by 0.01 eV (1.1%), and more held layers by 0.11 eV (10.4%), where the percentages are of those energies' mean size. By rev-vdW-DF2's static energies this ending would take up more Al even at the film's Al-poor limit, so a lone fragment here binds to a face that would probably be partly covered. The film is taken to be this form of the crystal, though it may grow in another, or be amorphous.", "method": "Plane-wave PAW DFT in our DFT code. rev-vdW-DF2 made the structures and vibrations, from starts that learned potentials proposed, and r²SCAN+rVV10, optB88-vdW and RPBE are single points on those structures. optB88-vdW is close kin to rev-vdW-DF2, so their agreement shows little, and RPBE has no dispersion, so it binds large fragments too weakly. A star marks what is adsorbed. Each fragment is alone in its cell on a clean face, where a film that grows is crowded and rough. Energies are electronic, with no zero-point energy unless they say so. The slab is Al48Cu24, with its lowest 30 atoms held, in a cell of 1.41 nm² by 22.5 Å, with a dipole correction. Its k-mesh is 2×2 shifted for structures and 3×3 shifted for energies, which are extrapolated from a Gaussian smearing of 0.2 eV. Each energy had a search for lower electronic states. rev-vdW-DF2's also tested for a magnet, and the other methods have spin only where it found one. Wavenumbers are with the slab held still, so by the reduced mass the stretch of a bond to one of its atoms is too low, by up to about half where that atom is much the lighter. Reactants and products are each at their lowest found, and apart, from runs that aren't among those timed here. Atoms count as bonded within 1.22 times the sum of their covalent radii plus 0.1 Å, and hollows of different stacking aren't told apart.", "search": "The learned potential PET-MAD began 18 scans and 40 guesses with the bonds half made, and refined the lowest, which it also tried at 24 other places. Another learned potential climbed from 32 copies of the lowest tops. DFT tried 3 of the lowest paths, and a lower one may exist. Moves between sites and conformers are taken to be faster than the step. One calculator jumped between all these structures, which is the likely cause of any warning on its trajectory's energy.", "known_errors": ["Against 15 barriers of small molecules on Ru, Rh, Ir and NiAl, derived from measurements (three are those of functionals that match molecular beams, one of them RPBE), the mean absolute error was 0.41 eV (46% of the mean size) in rev-vdW-DF2, 0.50 (55%) in r²SCAN+rVV10, 0.35 (39%) in optB88-vdW and 0.16 (18%) in RPBE. On average rev-vdW-DF2 put the 7 from the gas 0.56 eV (77%) too low, the 5 splittings on the surface 0.29 eV (31%) too low and the 3 recombinations 0.28 eV (22%) too high. In rev-vdW-DF2, 29 differences between them of over 0.2 eV (0.87 on average) were 58% off, and 86% had the right sign. So rev-vdW-DF2 missed our pass mark (0.2 eV and 25%, with differences under 50% off and 85% right in sign). RPBE met it. Trends between faces are barely tested. No measured case had a halogen, a precursor or a large ligand, or was on Mo or a silicide.", "A random 162 steps were searched again on PET-MAD alone, about three times as hard and from another seed. In rev-vdW-DF2 its top was over 0.1 eV lower (about 14% of a typical barrier) in 24, and that much higher in 11. Only 10 of the lower ones were converged saddles that lead to the products, and those were at most 0.5 eV lower.", "As a test of the program alone, VASP made r²SCAN+rVV10 single points on the same structures for 1099 steps of smaller fragments without spin. Its barriers differed from our DFT code's by a mean 0.004 eV (0.6% of their mean size), and by at most 0.03."], "outcome": "The top is a saddle that was converged on DFT's forces, with a negative curvature along its mode. DFT relaxations from its two sides gave the structures before and after it. Those could stop at 0.05 eV/Å, so either may be a shelf and no true minimum.", "top_above_the_reactants_eV": {"rev-vdW-DF2": 1.07, "r²SCAN+rVV10": 1.06, "optB88-vdW": 1.12, "RPBE": 1.16, "range": "0.10 eV, 9% of their mean size (0.06 eV without RPBE)"}, "reaction_energy_eV": {"rev-vdW-DF2": 0.05, "r²SCAN+rVV10": -0.13, "optB88-vdW": 0.05, "RPBE": 0.11, "range": "0.24 eV, of values near zero (0.18 eV without RPBE)", "signs": "differ"}, "rates": {"about": "By transition-state theory, at kT/h over the highest in free energy of the top and the two sides, with no tunnelling, diffusion or count of equivalent paths. Where two fragments meet, a constant is per site, and is to be multiplied by both coverages. The adsorbate's atoms vibrate harmonically on a rigid slab, with imaginary modes and those under 50 cm⁻¹ raised to that, which understates the entropy of what is loosely bound.", "°C": [200, 300, 400], "forward": {"rev-vdW-DF2_zero_point_change_to_the_top_eV": -0.13, "rev-vdW-DF2_prefactor_over_the_top_at_300_°C_per_s": "2.2e+12", "log10_rate_constant_per_s": {"rev-vdW-DF2": [2.3, 4.1, 5.3], "r²SCAN+rVV10": [2.3, 4.1, 5.4], "optB88-vdW": [1.7, 3.6, 4.9], "RPBE": [1.3, 3.3, 4.7], "range": [1.0, 0.8, 0.7], "range_without_RPBE": [0.6, 0.5, 0.5]}}, "backward": {"rev-vdW-DF2_zero_point_change_to_the_top_eV": -0.03, "rev-vdW-DF2_prefactor_over_the_top_at_300_°C_per_s": "5.2e+12", "log10_rate_constant_per_s": {"rev-vdW-DF2": [2.1, 4.0, 5.3], "r²SCAN+rVV10": [0.3, 2.5, 4.0], "optB88-vdW": [1.6, 3.6, 4.9], "RPBE": [1.8, 3.7, 5.1], "range": [1.8, 1.5, 1.3], "range_without_RPBE": [1.8, 1.5, 1.3]}}}, "in_rev-vdW-DF2": {"apart": {"CH3CH*": "C to 2 Al and 1 Cu", "CH2CH*": "C to 1 Al and 1 Cu; C to 1 Cu", "H*": "H to 1 Al and 1 Cu"}, "along_the_path": {"before": {"eV_against_the_top_on_the_structures_mesh": -0.96, "parting_C3–H6_Å": 1.1, "bonded": "C to 1 Al and 1 Cu"}, "top": {"eV_against_the_top_on_the_structures_mesh": 0.0, "parting_C3–H6_Å": 1.55, "bonded": "C to 1 Al and 1 Cu; C to 1 Cu; H to 1 Cu"}, "after": {"eV_against_the_top_on_the_structures_mesh": -0.44, "parting_C3–H6_Å": 2.69, "bonded": "C to 1 Al and 1 Cu; C to 1 Cu; H to 2 Al and 1 Cu"}}, "at_the_top": {"bonds_to_the_slab_Å": {"C1–Al(s)": [1.97], "C1–Cu(s)": [2.13], "C3–Cu(s)": [2.23], "H6–Cu(s)": [1.65]}, "own_bonds_Å": {"C1–H2": 1.1, "C1–C3": 1.43, "C3–H4": 1.1, "C3–H5": 1.1}, "bader_charge_e": -1.06, "bader_charges_e": {"C1": -0.8, "H2": 0.03, "C3": -0.1, "H4": 0.04, "H5": 0.05, "H6": -0.27}, "work_function_eV": {"clean": 4.6, "with_it": 4.35}, "d_band_centre_of_the_bonded_atoms_when_clean_eV": -3.3, "largest_move_of_a_slab_atom_Å": 0.6, "wavenumbers_cm-1": "994i 108 221 270 406 431 472 751 911 1014 1091 1182 1231 1413 1447 2962 3007 3052", "structure_Å": "C1 0.00 0.00 1.32; H2 0.93 0.23 1.85; C3 -0.69 -1.18 1.75; H4 -1.78 -1.22 1.63; H5 -0.31 -1.73 2.62; H6 -0.59 -2.37 0.77; Cu(s) 0.43 -1.48 -0.16; Al(s) -0.78 1.20 -0.02"}}, "run_times": ["a search for a fragment's poses with the learned potential PET-MAD (78 atoms): 161 s on 16 vCPUs (AMD EPYC).", "a search for a step's saddles with the learned potential PET-MAD (78 atoms): 948 s on 16 vCPUs (AMD EPYC).", "rev-vdW-DF2 search for a saddle and its ends in our DFT code, with the learned potential PET-MAD choosing the steps (78 atoms): 618 s on 16 vCPUs (AMD EPYC).", "rev-vdW-DF2 relaxation of a slab in our DFT code (72 atoms): 53 s on 16 vCPUs (Intel Xeon).", "rev-vdW-DF2 single point on a slab in our DFT code, with a search for lower electronic states, 3 runs (72 to 78 atoms): 18 to 276 s each on 16 vCPUs (AMD EPYC, Intel Xeon).", "r²SCAN+rVV10 single point on a slab in our DFT code, with a search for lower electronic states, 2 runs (72 to 78 atoms): 152 to 235 s each on 16 vCPUs (Intel Xeon).", "optB88-vdW single point on a slab in our DFT code, with a search for lower electronic states, 2 runs (72 to 78 atoms): 28 to 43 s each on 16 vCPUs (AMD EPYC).", "RPBE single point on a slab in our DFT code, with a search for lower electronic states, 2 runs (72 to 78 atoms): 21 to 36 s each on 16 vCPUs (AMD EPYC, Intel Xeon).", "searches for saddles and their ends with a learned potential, and not DFT (78 atoms): 12 s on one shared H100.", "rev-vdW-DF2 force constants of an adsorbate by finite differences in our DFT code (78 atoms): 565 s on 16 vCPUs (Intel Xeon)."]}